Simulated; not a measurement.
{"formula": "EuNiSi2", "space_group": "Cmcm", "property": "magnetic moments under pressure", "method": {"name": "r²SCAN, from cells of slightly less and more volume with the shape and atoms relaxed, at 0 K", "program": "dft", "known_error": "In our tests of r²SCAN on three strongly magnetic metals, the net moment's fall with pressure was within 12% of the measured one in two of them, but three times too small in YFe₂, and in 29 crystals whose d ln m/d ln V was 1 or more, another meta-GGA found no magnetic order in half, and typically differed by a factor of two in the rest."}, "notes": ["The remaining notes are on the crystal's structure and ground state.", "r²SCAN puts Eu's filled 4f levels too high, which narrows the gap of a compound of divalent Eu or closes it, and its volume can be 5% too small. It also binds trivalent Eu too weakly, by about 0.6 eV for each Eu atom beyond its usual error, in our test against measurement.", "r²SCAN can choose the wrong magnetic order in a metal."], "values": {"log_moment_slope_with_log_volume": 0.06, "hydrostatic_bulk_modulus_GPa": 103}, "structure": {"cell": {"a": 4.15, "b": 16.455, "c": 4.015}, "sites": [["Eu", "4c", 0, 0.1074, 0.25], ["Ni", "4c", 0, 0.319, 0.25], ["Si", "4c", 0, 0.4585, 0.25], ["Si", "4c", 0, 0.7504, 0.25]], "relaxed_in": "r²SCAN", "starting_structure": "a calculated one from the Materials Project"}, "ground_state": {"method": "r²SCAN", "program": "dft", "energy_above_hull_meV_per_atom": 0, "magnetic_order": "antiferromagnetic"}, "notes_on_the_results": {"notes": ["With 2% less and more volume (steps of 0.02 in ln V), and the shape and atoms relaxed, in the same magnetic order, the pressure changes by +2.16 and −1.97 GPa, which is a bulk modulus of 103 GPa. Each 1% of volume changes a by 0.43%, b by 0.29% and c by 0.28%.", "The integral of the spin density's size, which is 1.77 μB per atom, changes by −0.11% when squeezed and by +0.11% when stretched, so d ln m/d ln V is 0.06."]}, "run_times": {"this_property": ["r²SCAN relaxation in a fixed cell, 9 runs (16 atoms, 360 k-points, spin-polarised): from 58 s (1 step) to 2.3 min (4 steps) on 16 vCPUs (AMD EPYC), summing to 14 min."]}}